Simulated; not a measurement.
{"formula": "ZnNb2Se4", "space_group": "C2/m", "property": "optical response and colour of a metal", "method": {"name": "r²SCAN", "program": "dft", "known_error": "In our tests on 21 metals, its reflectance near 633 nm missed the measured one by 4 percentage points in the median, but by 19 to 28 in copper, TiN and AuAl₂, and in an earlier test by 38 in VN."}, "notes": ["The spectrum is that of independent particles, without local fields or spin–orbit coupling. The free electrons' damping isn't calculated, but taken as 0.1 eV. The transitions between bands are smeared by 0.1 eV, and their lifetimes, which would smooth peaks and dips, are left out.", "A reflectance is a flat surface's at normal incidence, and the colour is that of its mirror reflection in daylight. They and ε are means over polarisations. The film is free-standing and has that mean ε, and the sunlight is AM1.5G. The sphere is far smaller than the wavelength, and a value for a range is a mean over photon energy. The dip is the lowest clear local minimum from 390 to 750 nm, and its place is only rough.", "The lowest plasmon is taken as the first energy at which ε₁ rises through zero with an ε₂ under 2, or under 5 if that zero is sharp. The strongest peak of energy loss can lie far higher. Over 8 eV ε₁ often grazes zero, so the plasmon can be many eV wide, and another zero could have counted. Its energy hasn't been tested against measurement."], "structure": {"cell": {"a": 14.097, "b": 3.548, "c": 6.342, "beta": 116.94}, "sites": [["Zn", "2a", 0, 0, 0], ["Nb", "4i", 0.2539, 0, 0.3184], ["Se", "4i", 0.1037, 0, 0.4512], ["Se", "4i", 0.36, 0, 0.0235]], "relaxed_in": "r²SCAN", "starting_structure": "a calculated one from the Alexandria database"}, "values": {"unscreened_plasma_energy_of_free_electrons_eV": 2.01, "least_unscreened_plasma_energy_over_polarisations_eV": 1.43, "polarisation_of_plasmon_and_onset": "in the direction in which the crystal conducts best", "lowest_plasmon_eV": 20.4, "interband_onset_eV": null, "reflectance_percent": {"450 nm": 40, "550 nm": 34, "633 nm": 33, "650 nm": 32}, "permittivity_at_633_nm": {"ε1": 11, "ε2": 5.5}, "dip_in_reflectance": {"wavelength_nm": 690, "reflectance_percent": 31}, "interband_ε2": {"0.5 eV": 15, "0.75 eV": 8.8, "1 eV": 5.5, "1.25 eV": 6.7, "1.5 eV": 7.3, "2 eV": 5.5, "3 eV": 15, "5 eV": 13}, "colour_CIELAB": {"L*": 65, "a*": 1, "b*": -7, "C*": 7}, "sunlight_absorbed_by_an_opaque_piece_percent": 64, "daylight_through_a_10_nm_film_percent": 46, "width_of_hyperbolic_range_eV": 0.0, "absorption_of_a_small_sphere_in_water_um2_per_um3": {"400 to 700 nm": 6.5, "700 to 1350 nm": 4.4}, "mean_interband_ε2_from_800_to_2500_nm": 8.0}, "ground_state": {"method": "r²SCAN", "program": "dft", "energy_above_hull_meV_per_atom": 102, "magnetic_order": "none"}, "notes_on_the_results": {"notes": ["The free electrons' plasma energy is 2.01 eV (2.4 along b, 2.0 nearly perpendicular to the ab plane and 1.4 at 9° from a). The plasmon is given for light polarised in the direction in which the crystal conducts best. That polarisation's ε₁ first rises through zero at 0.91 eV, but with an ε₂ of 14 that is too damped to count as a plasmon. The lowest zero that is sharp, or has little loss, is the plasmon at 20.40 eV.", "Up to 8 eV, the mean ε₂ of the transitions between bands has local peaks of 7.7 at 1.4 eV, 15 at 3.0 eV and 14 at 4.8 eV. For light polarised in the direction in which the crystal conducts best, the ε₂ of the transitions between bands is already over 1 at 0.3 eV, the lowest energy that is looked at, so no onset is given. A clear window, in which it stays under 1 just above the plasmon, is looked for only where the plasmon lies under 5 eV.", "At 633 nm, depending on the polarisation, the reflectance runs from 29 to 36%, a contrast of 7 points.", "Between 0.5 and 5 eV, a small sphere of it in water absorbs with its most prominent peak at 1.64 eV, where its cross-section for each volume is 6.2 μm² per μm³ and ε is 4.3 + 8.6i for the polarisation that absorbs most. By 5 eV that cross-section has risen further, to 36. The sphere's plasmon needs ε₁ near −3.5 and a small ε₂.", "From 5.15 eV to 6.04 eV, ε₁ is negative for one polarisation and positive for another, and that is the widest of several such stretches. But to count as hyperbolic it has to be larger in size than ε₂ in both, and no such range is 0.05 eV wide. Within that stretch it comes nearest at 5.80 eV, where ε is −2.3 + 9.2i along b and 2.5 + 12i at 54° from a."]}, "run_times": {"this_property": ["r²SCAN single point with independent-particle optics (7 atoms, 432 k-points, 103 bands, k·p interpolation between the k-points): 2.9 min on 4 vCPUs (Intel Xeon)."]}}